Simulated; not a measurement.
{"formula": "Rb2IrCl2F4", "space_group": "C2/m", "property": "effective masses", "method": {"name": "r²SCAN without spin–orbit coupling or phonons, as the bare bands' conductivity masses, averaged over each edge's carriers at 300 K", "program": "The DFT code and BoltzTraP2 26.3.1"}, "notes": ["A carrier's mass is the harmonic mean over directions.", "The distance to the next band is the least at one k-point, among the states within 0.1 eV of the edge.", "The masses are averaged over magnetic domains.", "Spin–orbit coupling on its heavy atoms can change the masses markedly.", "The moments are held in their order, which a real crystal may have lost at 300 K. Another order, even of nearly the same energy, can halve or double a heavy mass.", "Values are capped at 50 mₑ. A heavier mass is only rough, and the interpolation's noise can make it far too light.", "The remaining notes are on the crystal's structure and ground state.", "With spin–orbit coupling a gap in r²SCAN is usually too narrow, so it needn't be nearer the real one than the gap without.", "The magnetic orders were compared without spin–orbit coupling, which is strong on Ir, and can change which is lowest.", "r²SCAN can choose the wrong magnetic order, or give one to a crystal that really has none."], "caution": "Some of these results are doubtful; see the notes after them.", "values": {"electron_mass_mₑ": "over 50", "electron_masses_by_direction_mₑ": {"normal to the ab plane": "over 50", "along a": "over 50", "along b": "over 50"}, "electron_density_of_states_mass_mₑ": 31, "effective_density_of_conduction_states_at_300_K_per_cm3": 4.3e+21, "distance_to_the_next_conduction_band_of_its_spin_eV": 1.73, "hole_mass_mₑ": 7.1, "hole_masses_by_direction_mₑ": {"along a": 3.4, "along b": 8.9, "normal to the ab plane": "over 50"}, "hole_density_of_states_mass_mₑ": 7.1, "effective_density_of_valence_states_at_300_K_per_cm3": 4.7e+20, "distance_to_the_next_valence_band_of_its_spin_eV": 0.02}, "structure": {"cell": {"a": 11.791, "b": 6.257, "c": 5.117, "beta": 92.41}, "sites": [["Rb", "4i", 0.3604, 0, 0.3235], ["Ir", "2a", 0, 0, 0], ["Cl", "4i", 0.1779, 0, 0.8128], ["F", "8j", 0.0545, 0.2255, 0.2322]], "relaxed_in": "r²SCAN", "starting_structure": "a calculated one from the Alexandria database"}, "ground_state": {"method": "r²SCAN", "program": "dft", "energy_above_hull_meV_per_atom": 32, "magnetic_order": "antiferromagnetic", "kind_of_order_is_decided_in_this_method": false}, "notes_on_the_results": {"notes": ["Electrons: 520 mₑ normal to the ab plane, 3900 along a and 13000 along b, with a harmonic mean of 1300. Their density-of-states mass, with all bands and valleys, is 30.9 mₑ. At the edge's own wavevector, the next band of its spin lies 1.73 eV higher. Among the states within 0.1 eV of the edge, that vertical distance is no smaller.", "Holes: 3.37 mₑ along a, 8.92 along b and 61 normal to the ab plane, with a harmonic mean of 7.06. Their density-of-states mass, with all bands and valleys, is 7.10 mₑ. At the edge's own wavevector, the next band of its spin lies 0.12 eV lower. Among the states within 0.1 eV of the edge, that vertical distance falls to about 0.02 eV.", "The gap of these bands, 0.77 eV, is well under HSE06's, 2.22, so their edges may be other states than the real ones, or have other shapes.", "The magnetic cell is twice as large as the crystal's primitive cell. That folds the bands, so the next band can be the same one, brought from another wavevector.", "The remaining notes are on the crystal's structure and ground state.", "The magnetic order is undecided, since the lowest states are too close to rank with confidence.", "The gap depends on the order: in r²SCAN and on the same k-points, another state, with a net moment of 1.0 μB per formula unit, has a gap that is 0.10 eV narrower.", "Without a U, the gap in r²SCAN of a compound with moments on an open d shell can be several times too narrow."], "on_the_method": {"known_error": "We have no test on magnets or on bands as narrow as its electrons' and holes', whose masses depend strongly on the functional, and whose real carriers often hop as small polarons."}}, "run_times": {"this_property": ["r²SCAN single point with band energies, 6 runs (18 atoms, 128 k-points, spin-polarised): from 12 s (bands at 1 k-point) to 2.6 min (bands at 289 k-points) on 16 vCPUs, summing to 6.1 min.", "BoltzTraP2, band interpolation and Boltzmann transport (18 atoms, 10 bands, 350 irreducible k-points): 8 s on 4 vCPUs (AMD EPYC).", "Together these used 98 vCPU-minutes."]}}